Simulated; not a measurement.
{"series": "Capture at the levels of Hf_La in hexagonal La₂O₃", "what_changes": "the charge", "about": "These values are gathered from the members' own records, and the series may have further members that aren't given here. A pair of members is compared in the methods that have both. The methods disagree on it if two put it in opposite orders, each by more than any stated margin, and it's otherwise too close to tell if one is within that margin. Signs are counted likewise. A percentage is null where the mean size is within the margin. Agreement between methods doesn't show that they're right.", "quantities": [{"quantity": "the level above the valence band, in eV", "methods_and_checks": ["DFT, in supercells of 120 to 224 sites, with the screened hybrid HSE06, r²SCAN with 1/ε∞ of exact exchange (DD-r²SCAN), the middle-range hybrid HISS and plain r²SCAN. Each has its own band edges and its own curves, along the line between the two charges' minima. A small v is a vacancy. HSE06's levels passed their lab check, missing 55 measured ones, mostly in Si, Ge and GaN, by 0.13 eV on average (10% of the gap), while HISS's and r²SCAN's failed it. HSE06's differences within a host missed by 0.14 eV, nearly their own mean size, its only three in oxides were about 0.4 eV too shallow, and no gate oxide or silicon nitride was checked."], "members": [{"member": "(+1/0)", "note": "Its own record has further notes. The carrier lies on a few of the host's atoms, with much of it far from the defect. So this is probably the host's own polaron, held at most by the defect's charge and strain.", "HSE06": 4.69, "DD-r²SCAN": 5.2, "HISS": 5.35, "r²SCAN": 3.93}, {"member": "(0/-1)", "note": "Its own record has further notes. The carrier lies on a few of the host's atoms, with much of it far from the defect. So this is probably the host's own polaron, held at most by the defect's charge and strain.", "HSE06": 4.86, "DD-r²SCAN": 5.43, "HISS": 5.55, "r²SCAN": 4.12}], "agreement": {"margin": 0.03, "all methods": {"on_each_member's_sign": {"agree": 2, "disagree": 0}, "on_each_pair's_order": {"agree": 1, "disagree": 0}}, "DD-r²SCAN against HSE06": {"on_each_member's_sign": {"agree": 2, "disagree": 0}, "on_each_pair's_order": {"agree": 1, "disagree": 0}, "mean_difference": 0.54, "mean_absolute_difference_as_percent_of_the_mean_size": 11.3, "mean_absolute_difference_in_changes_between_members_as_percent_of_their_mean_size": 35.3}, "HISS against HSE06": {"on_each_member's_sign": {"agree": 2, "disagree": 0}, "on_each_pair's_order": {"agree": 1, "disagree": 0}, "mean_difference": 0.675, "mean_absolute_difference_as_percent_of_the_mean_size": 14.1, "mean_absolute_difference_in_changes_between_members_as_percent_of_their_mean_size": 17.6}, "r²SCAN against HSE06": {"on_each_member's_sign": {"agree": 2, "disagree": 0}, "on_each_pair's_order": {"agree": 1, "disagree": 0}, "mean_difference": -0.75, "mean_absolute_difference_as_percent_of_the_mean_size": 15.7, "mean_absolute_difference_in_changes_between_members_as_percent_of_their_mean_size": 11.8}}}, {"quantity": "the mean of the two charges' relaxation energies, in eV", "methods_and_checks": ["DFT, in supercells of 120 to 224 sites, with the screened hybrid HSE06, r²SCAN with 1/ε∞ of exact exchange (DD-r²SCAN), the middle-range hybrid HISS and plain r²SCAN. Each has its own band edges and its own curves, along the line between the two charges' minima. A small v is a vacancy. These missed their lab check: 20 in HSE06, mostly in GaN, were too large by 0.17 eV on average (53% of their mean), as an offset and not a factor, though changes within a host were good to 28%."], "members": [{"member": "(+1/0)", "note": "Its own record has further notes. The carrier lies on a few of the host's atoms, with much of it far from the defect. So this is probably the host's own polaron, held at most by the defect's charge and strain. HSE06's, DD-r²SCAN's, HISS's and r²SCAN's rest on an extended curve.", "HSE06": 0.96, "DD-r²SCAN": 1.02, "HISS": 1.02, "r²SCAN": 0.8}, {"member": "(0/-1)", "note": "Its own record has further notes. The carrier lies on a few of the host's atoms, with much of it far from the defect. So this is probably the host's own polaron, held at most by the defect's charge and strain.", "HSE06": 0.69, "DD-r²SCAN": 0.71, "HISS": 0.72, "r²SCAN": 0.55}], "agreement": {"margin": 0.03, "all methods": {"on_each_member's_sign": {"agree": 2, "disagree": 0}, "on_each_pair's_order": {"agree": 1, "disagree": 0}}, "DD-r²SCAN against HSE06": {"on_each_member's_sign": {"agree": 2, "disagree": 0}, "on_each_pair's_order": {"agree": 1, "disagree": 0}, "mean_difference": 0.04, "mean_absolute_difference_as_percent_of_the_mean_size": 4.8, "mean_absolute_difference_in_changes_between_members_as_percent_of_their_mean_size": 14.8}, "HISS against HSE06": {"on_each_member's_sign": {"agree": 2, "disagree": 0}, "on_each_pair's_order": {"agree": 1, "disagree": 0}, "mean_difference": 0.045, "mean_absolute_difference_as_percent_of_the_mean_size": 5.5, "mean_absolute_difference_in_changes_between_members_as_percent_of_their_mean_size": 11.1}, "r²SCAN against HSE06": {"on_each_member's_sign": {"agree": 2, "disagree": 0}, "on_each_pair's_order": {"agree": 1, "disagree": 0}, "mean_difference": -0.15, "mean_absolute_difference_as_percent_of_the_mean_size": 18.2, "mean_absolute_difference_in_changes_between_members_as_percent_of_their_mean_size": 7.4}}}, {"quantity": "the classical barrier to capturing an electron, in eV, where the level is in the gap and the curves give one under 2.5", "methods_and_checks": ["DFT, in supercells of 120 to 224 sites, with the screened hybrid HSE06, r²SCAN with 1/ε∞ of exact exchange (DD-r²SCAN), the middle-range hybrid HISS and plain r²SCAN. Each has its own band edges and its own curves, along the line between the two charges' minima. A small v is a vacancy. These missed their lab check: half of 16 in HSE06 were 0.12 to 2.3 eV where the measured activation energy is under 0.09, so a high one doesn't show that the real capture is slow."], "members": [{"member": "(+1/0)", "note": "Its own record has further notes. The carrier lies on a few of the host's atoms, with much of it far from the defect. So this is probably the host's own polaron, held at most by the defect's charge and strain. HSE06's, DD-r²SCAN's, HISS's and r²SCAN's rest on an extended curve.", "HSE06": 0.04, "DD-r²SCAN": 0.0, "HISS": 0.05, "r²SCAN": 0.07}, {"member": "(0/-1)", "note": "Its own record has further notes. The carrier lies on a few of the host's atoms, with much of it far from the defect. So this is probably the host's own polaron, held at most by the defect's charge and strain.", "HSE06": 0.03, "DD-r²SCAN": 0.0, "HISS": 0.04, "r²SCAN": 0.09}], "agreement": {"margin": 0.03, "all methods": {"on_each_member's_sign": {"agree": 0, "disagree": 0, "too_close_to_tell": 2}, "on_each_pair's_order": {"agree": 0, "disagree": 0, "too_close_to_tell": 1}}, "DD-r²SCAN against HSE06": {"on_each_member's_sign": {"agree": 0, "disagree": 0, "too_close_to_tell": 2}, "on_each_pair's_order": {"agree": 0, "disagree": 0, "too_close_to_tell": 1}, "mean_difference": -0.035, "mean_absolute_difference_as_percent_of_the_mean_size": 100.0, "mean_absolute_difference_in_changes_between_members_as_percent_of_their_mean_size": null}, "HISS against HSE06": {"on_each_member's_sign": {"agree": 1, "disagree": 0, "too_close_to_tell": 1}, "on_each_pair's_order": {"agree": 0, "disagree": 0, "too_close_to_tell": 1}, "mean_difference": 0.01, "mean_absolute_difference_as_percent_of_the_mean_size": 28.6, "mean_absolute_difference_in_changes_between_members_as_percent_of_their_mean_size": null}, "r²SCAN against HSE06": {"on_each_member's_sign": {"agree": 1, "disagree": 0, "too_close_to_tell": 1}, "on_each_pair's_order": {"agree": 0, "disagree": 0, "too_close_to_tell": 1}, "mean_difference": 0.045, "mean_absolute_difference_as_percent_of_the_mean_size": 128.6, "mean_absolute_difference_in_changes_between_members_as_percent_of_their_mean_size": null}}}]}